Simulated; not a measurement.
{"formula": "BaMnF5", "space_group": "C2/c", "property": "Bader charges", "method": {"name": "r²SCAN+U (U = 1.7 eV on Mn), with Bader's analysis of the density", "program": "our DFT code", "known_error": "In our tests on over 100 crystals, our DFT code's and VASP's mean charges of an element differed by 0.01 e in the median, and by about 0.3 e at most, in perchlorates, where our DFT code's match a calculation with all the electrons."}, "notes": ["Sites are numbered by element in the order of the structure's list, and are given only where an element's atoms differ by 0.05 e or more.", "A Bader charge is not an oxidation state: in a salt it's usually smaller, and in an alloy it also counts how the atoms share the space.", "Our own script averages the atoms' charges, and gives any maximum of the density on a bond between two like atoms of a non-metal or metalloid to those atoms.", "The remaining notes are on the crystal's structure and ground state.", "In our tests on five chlorides and bromides, the gap in r²SCAN with a U was up to 1.5 eV too narrow. We have tested no fluoride, whose gap may be several eV too narrow.", "r²SCAN+U can choose the wrong magnetic order, or give one to a crystal that really has none."], "caution": "The crystal's structure or ground state is in some doubt; see the notes after the results.", "values": {"mean_charges_e": {"Ba": 1.76, "Mn": 2.01, "F": -0.75}, "charges_of_unlike_sites_e": {"F1": -0.82, "F2": -0.75, "F3": -0.73}, "mean_basin_volumes_Å3": {"Ba": 23.2, "Mn": 7.7, "F": 13.9}}, "structure": {"cell": {"a": 9.001, "b": 5.672, "c": 8.821, "beta": 116.74}, "sites": [["Ba", "4e", 0, 0.5036, 0.25], ["Mn", "4a", 0, 0, 0], ["F", "4e", 0, 0.0144, 0.25], ["F", "8f", 0.1237, 0.2771, 1.0528], ["F", "8f", 0.1842, 0.1865, 0.6031]], "relaxed_in": "r²SCAN+U (U = 1.7 eV on Mn)", "starting_structure": "a guess, made by putting other elements into another crystal's structure, and relaxing or resizing it with learned potentials"}, "ground_state": {"method": "r²SCAN+U", "program": "our DFT code", "energy_above_hull_meV_per_atom": 31, "magnetic_order": "antiferromagnetic"}, "notes_on_the_results": {"notes": ["The remaining notes are on the crystal's structure and ground state.", "The crystal's relaxation moved far from the starting structure.", "The crystal lies 31 meV per atom above another structure of this formula, a measured one (COD 1535657) in space group P2_12_12_1."]}, "run_times": {"this_property": ["Our DFT code, r²SCAN+U single point with Bader charges (14 atoms, 192 k-points, spin-polarised): 29 s on 16 vCPUs (AMD EPYC)."]}}